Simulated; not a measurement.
{"formula": "Ba3In2O5Cl2", "space_group": "I4/mmm", "property": "lattice thermal conductivity", "of": {"temperature_K": 300}, "method": {"name": "the phonons' Boltzmann equation by relaxation times, with three-phonon and isotope scattering, and wave-like tunnelling between branches, on forces from r²SCAN", "program": "The DFT code and phono3py 4.13, with our own scripts for the force constants", "known_error": "In our tests near 300 K, some in PBEsol, crystals that were too anharmonic for this method or had imaginary modes came out at 0.3 to 4 times the measured value."}, "notes": ["An element's sites are numbered in the order in which the structure lists them.", "Wavevectors q are in the reciprocal axes of the conventional cell.", "The remaining notes are on the crystal's structure and ground state.", "The gap of an oxide of Zn, Cd, In or tetravalent Sn in r²SCAN is often half the real one."], "caution": "Some of these results are doubtful; see the notes after them.", "values": {"conductivity_W_per_m_K": null}, "structure": {"cell": {"a": 4.254, "c": 25.125}, "sites": [["Ba", "2a", 0, 0, 0], ["Ba", "4e", 0, 0, 0.1605], ["In", "4e", 0, 0, 0.4177], ["O", "2b", 0, 0, 0.5], ["O", "8g", 0, 0.5, 0.0933], ["Cl", "4e", 0, 0, 0.2952]], "relaxed_in": "r²SCAN", "starting_structure": "a measured one from the Crystallography Open Database"}, "ground_state": {"method": "r²SCAN", "program": "dft", "energy_above_hull_meV_per_atom": 0, "magnetic_order": "none"}, "notes_on_the_results": {"notes": ["The conductivity isn't settled, since the fitted force constants give imaginary phonons, among them one of 37i cm⁻¹ at q = (1/2, 1/2, 0) (in the Brillouin zone of I4/mmm), with 86% of its kinetic energy on O (59% on O1 and 27% on O2) and 10% on Ba (10% on Ba1), so the crystal may be unstable at 0 K in this method, though the error from the fit or the k-points can be as large in a soft mode.", "With the imaginary modes simply left out, phono3py gives 0.97 W/(m K) at 300 K, as a mean over directions, with principal values from 0.67 to 1.1. That is by relaxation times and tunnelling, and without four-phonon scattering. It may be far off, and counts as no value. In our test in DFT, five real crystals with modes of up to 110i cm⁻¹ came out at 0.3 to 1.9 times their measured conductivities.", "Its harmonic spectrum, by frozen waves, leaves it unsettled whether any mode is imaginary. The lowest came out at 9i cm⁻¹ at q = (1/2, 1/2, 0)."]}, "run_times": {"this_property": ["Drawing of randomly displaced supercells: 2 s on 4 vCPUs (AMD EPYC).", "r²SCAN single point, 20 runs: from 7 s (60 atoms, 4 k-points) to 14 s (60 atoms, 2×2×2 k-mesh) on 16 vCPUs (AMD EPYC), summing to 3.0 min.", "r²SCAN single point, 60 runs: from 10 s (36 atoms, 4 k-points) to 25 s (48 atoms, 6 k-points) on 4 vCPUs (AMD EPYC), summing to 17 min.", "r²SCAN DFPT permittivity and Born charges with their ground state (12 atoms, 100 k-points, further k-points of its own for the field's response): 15 s on 16 vCPUs (AMD EPYC).", "phono3py, harmonic phonons, after a fit of force constants to given forces (12 atoms, 726 q-points): 29 s on 16 vCPUs (AMD EPYC).", "phono3py, phonon Boltzmann transport by relaxation times with three-phonon scattering, after a fit of force constants to given forces (12 atoms, 726 q-points): 2.5 min on 16 vCPUs (Intel Xeon).", "Together these used 2.8 vCPU-hours."]}}